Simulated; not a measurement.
{"formula": "TlEuS2", "space_group": "R-3m", "property": "relaxed structure and formation energy", "method": {"name": "r²SCAN+rVV10", "program": "our DFT code", "known_error": "On compounds with a large volume per atom in our tests, it missed measured formation enthalpies by 0.06 eV per atom and volumes by 1.7% on average. Its competing phases and elements may have used any of our builds. Put on one zero, their energies agreed within 0.13 meV per atom in nine of ten, but about one magnetic run in fifty ended in another state."}, "notes": ["A learned potential took the relaxation's first steps, and DFT finished it. No distortion of lower symmetry was looked for, except any that an order of spins or orbitals brings, so the crystal may be unstable against one.", "The values with spin–orbit coupling rest on a further run, with no atom moved and the spins started along c. All the others leave it out. In our tests on six compounds, our DFT code and VASP differed by 0.01 eV per atom on average in the coupling's effect on the formation energy.", "The hull is built from a list of measured and predicted phases of these elements, in the same method. Most of those were relaxed by a learned potential and then loosely by DFT, which in a few left the potential's cell as it was.", "Without spin–orbit coupling, which lowers free atoms of Tl, Pb, Bi and Po, the cohesive energy is too high.", "The states at the Fermi level are averaged over about 0.1 eV.", "Our list of phases has no other structure of this formula, so none was compared.", "r²SCAN can make the volume of a compound of divalent Eu 5% too small. It also binds trivalent Eu too weakly, by about 0.6 eV for each Eu atom beyond its usual error, in our test against measurement."], "caution": "Some of these results are doubtful; see the notes after them.", "structure": {"cell": {"a": 4.145, "c": 21.399}, "sites": [["Tl", "3a", 0, 0, 0], ["Eu", "3b", 0, 0, 0.5], ["S", "6c", 0, 0, 0.2362]], "relaxed_in": "r²SCAN+rVV10", "before_relaxation": {"source": "a calculated one from the Materials Project", "space_group": "R-3m", "cell": {"a": 4.192, "c": 22.006}, "sites": [["Tl", "3a", 0, 0, 0], ["Eu", "3b", 0, 0, 0.5], ["S", "6c", 0, 0, 0.2359]]}}, "values": {"formation_energy_eV_per_atom": -1.439, "energy_above_hull_meV_per_atom": 34, "cohesive_energy_eV_per_atom": 4.16, "band_gap_eV": 0.0, "states_at_fermi_level_per_eV_per_atom": 0.65, "unenhanced_sommerfeld_coefficient_mJ_per_K2_per_mol_of_atoms": 1.54, "density_g_per_cm3": 6.58, "volume_Å3_per_atom": 26.53, "magnetic_order": "antiferromagnetic", "kind_of_order_is_decided_in_this_method": true, "net_moment_μB_per_formula_unit": 0.0, "formation_energy_with_spin_orbit_eV_per_atom": -1.415, "band_gap_with_spin_orbit_eV": 0.0, "states_at_fermi_level_with_spin_orbit_per_eV_per_atom": 0.66, "dimensions_of_bonding": 3, "is_polar": false, "nearest_neighbours_Å": {"Eu–S": 2.82, "Tl–S": 3.17}, "neighbours": {"Tl": "6 S at 3.17 Å [TlS₆ octahedron, angles 82 to 98°]", "Eu": "6 S at 2.82 Å [EuS₆ octahedron, angles 85 to 95°]", "S": "3 Eu at 2.82 Å and 3 Tl at 3.17 Å"}, "lowest_mixture_of_other_formulas": [{"formula": "TlEu2S3", "space_group": "P-3m1", "share_of_atoms": 0.75, "formation_energy_eV_per_atom": -1.855, "structure_is_by_analogy": true}, {"formula": "TlS", "space_group": "I4/mcm", "share_of_atoms": 0.25, "formation_energy_eV_per_atom": -0.329, "structure_is_from": "the Materials Project"}], "energy_above_that_mixture_meV_per_atom": 34}, "notes_on_the_results": {"notes": ["Through its 6 S, Tl shares edges with 6 Tl and 6 Eu, and corners with 6 Eu. Through its 6 S, Eu shares edges with 6 Tl and 6 Eu, and corners with 6 Tl.", "The formation energy is relative to hcp Tl, distorted bcc Eu (antiferromagnetic in r²SCAN+rVV10) and orthorhombic S₈.", "The relaxed crystal is itself among the listed phases, one from the Materials Project, and the Materials Project or the COD lists a sample in its space group.", "Its Eu has a moment of about 6 μB, which marks it as trivalent, or nearly so. The real trivalent ion has no moment in its ground state, since its orbital moment, which is left out here, cancels its spin. r²SCAN+rVV10 also puts its one empty majority-spin 4f level at or just above the Fermi level, which closes any real gap or makes it far too narrow.", "It has no gap, as the valence and conduction bands overlap, by at least 0.25 eV. r²SCAN puts europium's filled 4f states too high, which often closes a gap. In that functional the crystal's electrons nearly fill whole bands, so the real one may well be a semiconductor.", "r²SCAN+rVV10 can choose the wrong magnetic order in a metal."]}, "run_times": {"relaxation_and_ground_state": ["Our DFT code, r²SCAN+rVV10 single point, 11 runs (spin-polarised): from 7 s (4 atoms, 256 k-points, light settings) to 20 s (8 atoms, 256 k-points, light settings) on 4 vCPUs (AMD EPYC), summing to 2.5 min.", "Our DFT code, r²SCAN+rVV10 single point, 5 runs (spin-polarised, light settings): from 9 s (8 atoms, 128 k-points) to 19 s (16 atoms, 128 k-points) on 16 vCPUs (AMD EPYC), summing to 63 s.", "Our DFT code, r²SCAN+rVV10 relaxation, 3 runs (spin-polarised): from 11 s (4 atoms, 392 k-points, 5 steps) to 27 s (8 atoms, 1,024 k-points, 5 steps) on 16 vCPUs (AMD EPYC), summing to 63 s.", "Our DFT code, r²SCAN+rVV10 single point with band energies (8 atoms, 1,024 k-points, bands at 111 k-points, spin-polarised): 19 s on 16 vCPUs (AMD EPYC).", "Our DFT code, r²SCAN+rVV10 single point with density of states (8 atoms, 98 k-points, 784-point k-mesh for the density of states, spin-polarised): 12 s on 16 vCPUs (AMD EPYC).", "Our DFT code, r²SCAN+rVV10+SOC single point with density of states (8 atoms, 98 k-points, 784-point k-mesh for the density of states): 2.1 min on 16 vCPUs (AMD EPYC).", "Together these used 86 vCPU-minutes."]}}